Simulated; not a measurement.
{"material": "amorphous Ca₀.₈Si₀.₂O₁.₂ on Si", "family": "amorphous insulators on silicon, germanium and other cubic channels", "design": {"channel": "Si", "host": "Ca", "guest": "Si", "share": 0.2, "nitrogen": 0}, "what": "one periodic stack of amorphous Ca₀.₈Si₀.₂O₁.₂ and Si(001), with two interfaces", "formula": "Ca44O82Si99", "method": "A stack is periodic, with two abrupt interfaces on Si(001), and has no native oxide, interlayer, hydrogen or fixed charge. The insulator has just enough extra anions to take the electrons of the faces' cut bonds. The insulator was melted and quenched between the faces by the learned potential PET-MAD, with every mass set to 25 u, under restraints that keep the channel whole, its back bonds free of anions, the anions apart and the film unpolarised. Then r²SCAN relaxed it for up to about eight steps at one k-point, with the channel's inner planes held, and lined up the two sides by the potentials at their atoms. The insulator's edges are medians over 6 cells of the glass alone, which PET-MAD quenched and r²SCAN relaxed. They are from PBE0 with 1/ε∞ of exact exchange, in one snapshot of PET-MAD's zero-point and 300 K vibrations. The channel's edges are HSE06's at r²SCAN's lattice, with the valence edge raised as spin–orbit coupling raises r²SCAN's. The code is our DFT code, but for the channel's lattice and spin–orbit shift and the glass's ε∞, which are VASP's.", "check_against_measurements": {"summary": "This method failed its check, against internal photoemission from one group on 12 channels and photoemission from seven groups on silicon. Between channels, a change in the insulator's conduction edge over the channel's valence edge was 0.68 eV off (root mean square), where 0.5 was allowed and predicting no change gives 0.70. A change of insulator was 0.69 eV off for electrons, against 0.64, and 0.87 for holes, against 0.92. Without silica, both were about twice as far off as predicting no change. Against internal photoemission, the conduction edges of insulators other than silica lay 0.5 eV too low on silicon, on average, and 0.5 eV too high on germanium. Barriers for holes were 0.7 eV too high on average, and Al₂O₃'s and HfO₂'s on silicon 0.9 to 2.3 eV too high. Nine of the alloy channels weren't compared, SiGe among them. The channel's gap, which the barrier for electrons subtracts, is unchecked, as are the density, the permittivity and the bonds.", "properties": {}}, "caveats": ["The potential feels no long-range field, and it sets where the ions near the interface end up, and so the interface's dipole. Melting eight pairs again in r²SCAN moved their mean barriers by up to 0.7 eV, and the standard errors leave that out.", "A stack has a gap if r²SCAN gives it over 0.3 eV at its one k-point. The others are averaged in, and the mean is unsound if they are the majority.", "By our own rule, a cell is partly crystallised if its cations' strongest Bragg peak is over half a perfect crystal's. Glassy ones have 0.15 to 0.4 of it, and some lie between.", "The hybrid's gaps of these glasses can miss those of real films by about 2 eV either way. Silica's is 9.9 eV against a measured 8.9 (Afanas'ev and Stesmans, 2000)."], "this_stack": {"electron_barrier_ev": 1.228, "hole_barrier_ev": 3.568, "r2scan_gap_at_one_k_point_ev": 1.201}, "mean_of_all_stacks": {"electron_barrier_ev": 1.657, "hole_barrier_ev": 3.139, "percent_with_a_gap": 90.0}, "partly_crystallised": false, "strongest_bragg_peak_of_the_cations": 0.176, "mean_atom_of_the_channel_faces": {"bonds_to_insulator_anions": 2.0, "bonds_to_insulator_cations": 0.0, "bonds_along_the_face": 0.0, "share_with_under_four_bonds": 0.0}, "largest_force_left_ev_angstrom": 0.064, "quench_ps": 13.8, "structure_from_learned_potential": {"lattice_angstrom": [[10.88, 0.0, 0.0], [0.0, 10.88, 0.0], [0.0, 0.0, 34.287]], "sites_fractional": [["Si", 0.0326, 0.0191, 0.4011], ["Si", 0.2389, 0.2329, 0.3988], ["Si", 0.9853, 0.4862, 0.3993], ["Si", 0.2874, 0.7555, 0.3956], ["Si", 0.4891, 0.9786, 0.398], ["Si", 0.7834, 0.2728, 0.3998], ["Si", 0.5433, 0.518, 0.3955], ["Si", 0.7349, 0.7395, 0.3988], ["Si", 0.1271, 0.3749, 0.3594], ["Si", 0.3798, 0.1246, 0.3588], ["Si", 0.1334, 0.871, 0.3606], ["Si", 0.3905, 0.6171, 0.3558], ["Si", 0.6442, 0.375, 0.3565], ["Si", 0.8871, 0.1259, 0.3602], ["Si", 0.6303, 0.8763, 0.3569], ["Si", 0.8772, 0.6276, 0.3594], ["Si", 0.0036, 0.252, 0.318], ["Si", 0.2523, 0.0001, 0.3185], ["Si", 0.003, 0.752, 0.3194], ["Si", 0.2515, 0.4992, 0.3184], ["Si", 0.5047, 0.2524, 0.319], ["Si", 0.7557, 0.0049, 0.319], ["Si", 0.5042, 0.753, 0.3166], ["Si", 0.7575, 0.5056, 0.3166], ["Si", 0.125, 0.125, 0.2776], ["Si", 0.375, 0.375, 0.2776], ["Si", 0.125, 0.625, 0.2776], ["Si", 0.375, 0.875, 0.2776], ["Si", 0.625, 0.125, 0.2776], ["Si", 0.875, 0.375, 0.2776], ["Si", 0.625, 0.625, 0.2776], ["Si", 0.875, 0.875, 0.2776], ["Si", 0.0, 0.0, 0.238], ["Si", 0.25, 0.25, 0.238], ["Si", 0.0, 0.5, 0.238], ["Si", 0.25, 0.75, 0.238], ["Si", 0.5, 0.0, 0.238], ["Si", 0.75, 0.25, 0.238], ["Si", 0.5, 0.5, 0.238], ["Si", 0.75, 0.75, 0.238], ["Si", 0.125, 0.375, 0.1983], ["Si", 0.375, 0.125, 0.1983], ["Si", 0.125, 0.875, 0.1983], ["Si", 0.375, 0.625, 0.1983], ["Si", 0.625, 0.375, 0.1983], ["Si", 0.875, 0.125, 0.1983], ["Si", 0.625, 0.875, 0.1983], ["Si", 0.875, 0.625, 0.1983], ["Si", 0.0, 0.25, 0.1587], ["Si", 0.25, 0.0, 0.1587], ["Si", 0.0, 0.75, 0.1587], ["Si", 0.25, 0.5, 0.1587], ["Si", 0.5, 0.25, 0.1587], ["Si", 0.75, 0.0, 0.1587], ["Si", 0.5, 0.75, 0.1587], ["Si", 0.75, 0.5, 0.1587], ["Si", 0.125, 0.125, 0.119], ["Si", 0.375, 0.375, 0.119], ["Si", 0.125, 0.625, 0.119], ["Si", 0.375, 0.875, 0.119], ["Si", 0.625, 0.125, 0.119], ["Si", 0.875, 0.375, 0.119], ["Si", 0.625, 0.625, 0.119], ["Si", 0.875, 0.875, 0.119], ["Si", 0.0012, 0.0027, 0.0804], ["Si", 0.2494, 0.2468, 0.0786], ["Si", 0.0018, 0.5014, 0.0788], ["Si", 0.2446, 0.7531, 0.0791], ["Si", 0.5026, 0.9998, 0.078], ["Si", 0.7412, 0.2575, 0.0784], ["Si", 0.4982, 0.5055, 0.0784], ["Si", 0.7494, 0.7469, 0.0779], ["Si", 0.1194, 0.3682, 0.0391], ["Si", 0.3796, 0.1277, 0.0379], ["Si", 0.1298, 0.8881, 0.0391], ["Si", 0.3653, 0.6261, 0.0395], ["Si", 0.6223, 0.3901, 0.0355], ["Si", 0.871, 0.1261, 0.0434], ["Si", 0.6207, 0.867, 0.0373], ["Si", 0.8879, 0.6337, 0.0376], ["Si", 0.9732, 0.2578, 0.9999], ["Si", 0.2704, 0.9918, 0.9964], ["Si", 0.9885, 0.7932, 0.9974], ["Si", 0.2525, 0.4839, 0.0004], ["Si", 0.4687, 0.2847, 0.9988], ["Si", 0.7665, 0.9864, 0.0042], ["Si", 0.4653, 0.7667, 0.9975], ["Si", 0.7856, 0.4896, 0.9983], ["O", 0.2203, 0.3993, 0.5135], ["Ca", 0.7934, 0.2851, 0.5806], ["O", 0.6092, 0.881, 0.831], ["O", 0.032, 0.0083, 0.5449], ["O", 0.0464, 0.0963, 0.7142], ["O", 0.5932, 0.362, 0.7876], ["O", 0.2861, 0.8297, 0.8774], ["Ca", 0.8406, 0.0034, 0.8358], ["O", 0.6489, 0.9223, 0.6218], ["Ca", 0.1647, 0.0282, 0.666], ["O", 0.8445, 0.0434, 0.8977], ["O", 0.951, 0.6699, 0.7639], ["O", 0.8425, 0.2918, 0.6445], ["O", 0.7843, 0.021, 0.5237], ["O", 0.1868, 0.5409, 0.9625], ["Ca", 0.5726, 0.5883, 0.7719], ["O", 0.0478, 0.7665, 0.9548], ["O", 0.5085, 0.6471, 0.5831], ["O", 0.7138, 0.744, 0.7573], ["O", 0.1503, 0.4879, 0.8177], ["Ca", 0.297, 0.9682, 0.5599], ["O", 0.0817, 0.4377, 0.8889], ["O", 0.4349, 0.8995, 0.7558], ["Ca", 0.2239, 0.5493, 0.5637], ["O", 0.043, 0.5475, 0.4382], ["O", 0.385, 0.8691, 0.4074], ["Ca", 0.6591, 0.958, 0.912], ["O", 0.7848, 0.5512, 0.9553], ["Si", 0.7245, 0.2817, 0.7858], ["O", 0.7801, 0.8088, 0.4369], ["O", 0.3448, 0.9905, 0.6277], ["O", 0.5016, 0.4492, 0.4346], ["O", 0.0767, 0.861, 0.6394], ["Si", 0.519, 0.2589, 0.909], ["O", 0.7377, 0.4982, 0.5894], ["Ca", 0.9949, 0.5762, 0.9333], ["O", 0.5918, 0.3899, 0.9008], ["Ca", 0.3995, 0.8285, 0.4754], ["Ca", 0.3317, 0.4979, 0.4656], ["O", 0.5111, 0.1958, 0.6759], ["Ca", 0.5702, 0.3366, 0.7186], ["O", 0.2639, 0.6955, 0.4385], ["O", 0.3844, 0.2766, 0.8904], ["Si", 0.4236, 0.7273, 0.5542], ["Ca", 0.8564, 0.9135, 0.6425], ["Ca", 0.854, 0.4862, 0.7475], ["O", 0.0122, 0.1068, 0.8117], ["Si", 0.3737, 0.7878, 0.7302], ["Ca", 0.4627, 0.4352, 0.8508], ["O", 0.0675, 0.9246, 0.8614], ["Ca", 0.082, 0.7456, 0.4706], ["O", 0.9997, 0.2035, 0.9568], ["Ca", 0.0706, 0.7892, 0.576], ["O", 0.1149, 0.1593, 0.8778], ["Ca", 0.2895, 0.7894, 0.6428], ["O", 0.3003, 0.2862, 0.4377], ["Ca", 0.0211, 0.2894, 0.678], ["O", 0.5192, 0.2381, 0.9571], ["Si", 0.1672, 0.5312, 0.863], ["O", 0.3881, 0.6455, 0.5158], ["Ca", 0.5132, 0.9794, 0.6699], ["Si", 0.671, 0.7506, 0.8463], ["O", 0.3528, 0.3766, 0.9852], ["O", 0.5879, 0.6284, 0.8368], ["O", 0.9693, 0.4844, 0.6954], ["O", 0.2138, 0.0562, 0.9587], ["O", 0.704, 0.055, 0.9683], ["Ca", 0.018, 0.6683, 0.6683], ["O", 0.4514, 0.3203, 0.5116], ["Ca", 0.1641, 0.633, 0.7702], ["Ca", 0.6975, 0.1525, 0.6496], ["O", 0.6943, 0.7602, 0.8925], ["O", 0.9654, 0.3507, 0.5502], ["O", 0.7173, 0.9864, 0.7009], ["Ca", 0.0194, 0.3159, 0.8352], ["Si", 0.3216, 0.3087, 0.5347], ["O", 0.2398, 0.0382, 0.8172], ["Ca", 0.8605, 0.0917, 0.7389], ["O", 0.8802, 0.897, 0.9868], ["O", 0.1637, 0.2105, 0.6365], ["Ca", 0.1163, 0.9631, 0.764], ["O", 0.2916, 0.758, 0.5771], ["Ca", 0.6218, 0.5888, 0.9198], ["O", 0.595, 0.2174, 0.5902], ["Ca", 0.5465, 0.4332, 0.5681], ["Si", 0.1597, 0.8031, 0.8546], ["Ca", 0.7805, 0.2068, 0.9301], ["O", 0.8677, 0.364, 0.9889], ["O", 0.719, 0.2096, 0.437], ["O", 0.4788, 0.8632, 0.5411], ["Ca", 0.027, 0.4394, 0.4946], ["O", 0.9876, 0.9753, 0.4443], ["Si", 0.8482, 0.7654, 0.779], ["Ca", 0.1325, 0.065, 0.4864], ["O", 0.8635, 0.081, 0.5944], ["Ca", 0.9353, 0.5385, 0.5745], ["O", 0.0518, 0.6264, 0.5253], ["O", 0.3804, 0.6574, 0.754], ["O", 0.5335, 0.019, 0.4416], ["Ca", 0.6649, 0.7336, 0.6938], ["O", 0.3075, 0.5482, 0.8768], ["O", 0.2262, 0.8978, 0.4987], ["O", 0.8163, 0.703, 0.6508], ["Ca", 0.3906, 0.8995, 0.8237], ["O", 0.1841, 0.7924, 0.8082], ["O", 0.1388, 0.1246, 0.4142], ["Ca", 0.698, 0.7267, 0.5952], ["O", 0.4528, 0.7822, 0.6887], ["O", 0.8113, 0.7482, 0.8257], ["O", 0.7617, 0.284, 0.738], ["Ca", 0.0216, 0.0035, 0.9286], ["Ca", 0.7669, 0.0035, 0.4568], ["O", 0.8379, 0.3562, 0.8059], ["O", 0.6014, 0.1469, 0.8937], ["O", 0.0904, 0.6057, 0.6109], ["Ca", 0.208, 0.2595, 0.9259], ["Ca", 0.3783, 0.2125, 0.6247], ["O", 0.6588, 0.5257, 0.7113], ["Si", 0.1189, 0.0631, 0.8425], ["O", 0.8683, 0.8462, 0.5729], ["O", 0.888, 0.9086, 0.7737], ["O", 0.6298, 0.6346, 0.4091], ["Ca", 0.7865, 0.4838, 0.6573], ["O", 0.2623, 0.1702, 0.5402], ["O", 0.3606, 0.8723, 0.9836], ["O", 0.49, 0.6975, 0.9564], ["O", 0.229, 0.8153, 0.7174], ["Ca", 0.0726, 0.1993, 0.5797], ["Ca", 0.5101, 0.245, 0.4521], ["Si", 0.8864, 0.9884, 0.557], ["O", 0.8871, 0.3766, 0.4149], ["O", 0.3439, 0.3723, 0.578], ["Ca", 0.6355, 0.9507, 0.7657], ["Ca", 0.6135, 0.0227, 0.5668], ["O", 0.7188, 0.1332, 0.7944], ["Ca", 0.2889, 0.7017, 0.9293], ["O", 0.1011, 0.6722, 0.8723]]}, "structure_after_r2scan": {"lattice_angstrom": [[10.88, 0.0, 0.0], [0.0, 10.88, 0.0], [0.0, 0.0, 34.287]], "sites_fractional": [["Si", 0.0216, 0.0204, 0.398], ["Si", 0.2314, 0.2269, 0.3963], ["Si", 0.9835, 0.4764, 0.3962], ["Si", 0.2741, 0.7604, 0.3934], ["Si", 0.4813, 0.9759, 0.398], ["Si", 0.7763, 0.271, 0.3996], ["Si", 0.5327, 0.5221, 0.3974], ["Si", 0.7387, 0.7298, 0.3995], ["Si", 0.1249, 0.3697, 0.357], ["Si", 0.3767, 0.1212, 0.358], ["Si", 0.125, 0.8733, 0.3584], ["Si", 0.3843, 0.6203, 0.3561], ["Si", 0.6348, 0.3767, 0.3583], ["Si", 0.8787, 0.1272, 0.3586], ["Si", 0.6295, 0.8728, 0.3591], ["Si", 0.8748, 0.6213, 0.3582], ["Si", 0.9997, 0.2492, 0.3166], ["Si", 0.2499, 0.9988, 0.3175], ["Si", 0.9992, 0.7488, 0.3183], ["Si", 0.2506, 0.4986, 0.3179], ["Si", 0.5025, 0.2512, 0.3189], ["Si", 0.7509, 0.0011, 0.3187], ["Si", 0.5034, 0.752, 0.3171], ["Si", 0.7521, 0.5009, 0.3167], ["Si", 0.125, 0.125, 0.2776], ["Si", 0.375, 0.375, 0.2776], ["Si", 0.125, 0.625, 0.2776], ["Si", 0.375, 0.875, 0.2776], ["Si", 0.625, 0.125, 0.2776], ["Si", 0.875, 0.375, 0.2776], ["Si", 0.625, 0.625, 0.2776], ["Si", 0.875, 0.875, 0.2776], ["Si", 0.0, 0.0, 0.238], ["Si", 0.25, 0.25, 0.238], ["Si", 0.0, 0.5, 0.238], ["Si", 0.25, 0.75, 0.238], ["Si", 0.5, 0.0, 0.238], ["Si", 0.75, 0.25, 0.238], ["Si", 0.5, 0.5, 0.238], ["Si", 0.75, 0.75, 0.238], ["Si", 0.125, 0.375, 0.1983], ["Si", 0.375, 0.125, 0.1983], ["Si", 0.125, 0.875, 0.1983], ["Si", 0.375, 0.625, 0.1983], ["Si", 0.625, 0.375, 0.1983], ["Si", 0.875, 0.125, 0.1983], ["Si", 0.625, 0.875, 0.1983], ["Si", 0.875, 0.625, 0.1983], ["Si", 0.0, 0.25, 0.1587], ["Si", 0.25, 0.0, 0.1587], ["Si", 0.0, 0.75, 0.1587], ["Si", 0.25, 0.5, 0.1587], ["Si", 0.5, 0.25, 0.1587], ["Si", 0.75, 0.0, 0.1587], ["Si", 0.5, 0.75, 0.1587], ["Si", 0.75, 0.5, 0.1587], ["Si", 0.125, 0.125, 0.119], ["Si", 0.375, 0.375, 0.119], ["Si", 0.125, 0.625, 0.119], ["Si", 0.375, 0.875, 0.119], ["Si", 0.625, 0.125, 0.119], ["Si", 0.875, 0.375, 0.119], ["Si", 0.625, 0.625, 0.119], ["Si", 0.875, 0.875, 0.119], ["Si", 0.9997, 0.0037, 0.0804], ["Si", 0.2508, 0.2456, 0.0785], ["Si", 0.0023, 0.5003, 0.0789], ["Si", 0.2441, 0.7534, 0.0794], ["Si", 0.5023, 0.9992, 0.0777], ["Si", 0.7423, 0.2565, 0.0789], ["Si", 0.4971, 0.5063, 0.0787], ["Si", 0.749, 0.7468, 0.0781], ["Si", 0.1186, 0.365, 0.0393], ["Si", 0.38, 0.1269, 0.0369], ["Si", 0.128, 0.8882, 0.0396], ["Si", 0.3623, 0.625, 0.0396], ["Si", 0.6232, 0.3892, 0.0369], ["Si", 0.8681, 0.1249, 0.0427], ["Si", 0.6185, 0.8639, 0.037], ["Si", 0.8874, 0.633, 0.0381], ["Si", 0.9704, 0.2578, 0.9999], ["Si", 0.2655, 0.992, 0.9964], ["Si", 0.9894, 0.7899, 0.9981], ["Si", 0.2524, 0.4797, 0.0008], ["Si", 0.4728, 0.2859, 0.9995], ["Si", 0.7657, 0.9812, 0.004], ["Si", 0.4589, 0.7655, 0.9975], ["Si", 0.7824, 0.4902, 0.9996], ["O", 0.183, 0.3874, 0.5075], ["Ca", 0.752, 0.2798, 0.5751], ["O", 0.5774, 0.8796, 0.8259], ["O", 0.9927, 0.0038, 0.5413], ["O", 0.0093, 0.0927, 0.7108], ["O", 0.5658, 0.3583, 0.7842], ["O", 0.2633, 0.8208, 0.8753], ["Ca", 0.8149, 0.002, 0.8335], ["O", 0.6073, 0.9174, 0.6175], ["Ca", 0.1222, 0.021, 0.6619], ["O", 0.8323, 0.0414, 0.8959], ["O", 0.9182, 0.6645, 0.7607], ["O", 0.7998, 0.2853, 0.6395], ["O", 0.7468, 0.0136, 0.5187], ["O", 0.1863, 0.5306, 0.9617], ["Ca", 0.5356, 0.5845, 0.7676], ["O", 0.0492, 0.7576, 0.9557], ["O", 0.4638, 0.6372, 0.5827], ["O", 0.6827, 0.739, 0.7537], ["O", 0.1166, 0.4828, 0.8163], ["Ca", 0.2616, 0.9619, 0.5574], ["O", 0.0582, 0.4328, 0.8885], ["O", 0.4053, 0.8896, 0.7518], ["Ca", 0.1775, 0.5407, 0.5571], ["O", 0.0462, 0.5352, 0.435], ["O", 0.3753, 0.8684, 0.408], ["Ca", 0.6439, 0.9609, 0.9116], ["O", 0.7749, 0.5528, 0.9566], ["Si", 0.696, 0.2765, 0.7818], ["O", 0.8011, 0.7874, 0.4379], ["O", 0.3034, 0.9846, 0.6255], ["O", 0.4789, 0.4596, 0.4363], ["O", 0.0358, 0.8527, 0.6347], ["Si", 0.5159, 0.266, 0.9093], ["O", 0.6941, 0.4907, 0.5837], ["Ca", 0.9886, 0.564, 0.9374], ["O", 0.5801, 0.3987, 0.8981], ["Ca", 0.3632, 0.8192, 0.4748], ["Ca", 0.2861, 0.495, 0.4577], ["O", 0.472, 0.1903, 0.672], ["Ca", 0.536, 0.3288, 0.7154], ["O", 0.2352, 0.7019, 0.4353], ["O", 0.3771, 0.2763, 0.8934], ["Si", 0.3811, 0.7163, 0.5528], ["Ca", 0.8156, 0.905, 0.6365], ["Ca", 0.8181, 0.4825, 0.7428], ["O", 0.9875, 0.1025, 0.8113], ["Si", 0.3375, 0.7822, 0.7261], ["Ca", 0.4436, 0.4346, 0.8503], ["O", 0.0476, 0.9205, 0.8604], ["Ca", 0.031, 0.7406, 0.4616], ["O", 0.9939, 0.2014, 0.9567], ["Ca", 0.032, 0.7825, 0.5688], ["O", 0.1013, 0.1544, 0.8762], ["Ca", 0.2503, 0.7841, 0.6396], ["O", 0.2896, 0.2852, 0.4351], ["Ca", 0.9786, 0.2842, 0.6726], ["O", 0.5325, 0.2502, 0.9575], ["Si", 0.1398, 0.5261, 0.8613], ["O", 0.3471, 0.6337, 0.5146], ["Ca", 0.4735, 0.9727, 0.6661], ["Si", 0.6393, 0.7513, 0.8422], ["O", 0.3562, 0.3759, 0.9864], ["O", 0.5583, 0.629, 0.8318], ["O", 0.9273, 0.4788, 0.6895], ["O", 0.2064, 0.0524, 0.9581], ["O", 0.7021, 0.0472, 0.9677], ["Ca", 0.975, 0.6596, 0.6608], ["O", 0.4186, 0.3072, 0.51], ["Ca", 0.1289, 0.6278, 0.7688], ["Ca", 0.656, 0.1448, 0.6437], ["O", 0.6613, 0.7647, 0.8884], ["O", 0.9252, 0.346, 0.5452], ["O", 0.6792, 0.9764, 0.6966], ["Ca", 0.9882, 0.3122, 0.8348], ["Si", 0.2841, 0.3005, 0.5302], ["O", 0.2151, 0.0324, 0.8138], ["Ca", 0.8225, 0.0842, 0.7334], ["O", 0.8815, 0.8939, 0.9865], ["O", 0.1219, 0.2033, 0.632], ["Ca", 0.0824, 0.9618, 0.7615], ["O", 0.2489, 0.7508, 0.5744], ["Ca", 0.6149, 0.5917, 0.9201], ["O", 0.5539, 0.2085, 0.5864], ["Ca", 0.5016, 0.4288, 0.5629], ["Si", 0.1349, 0.7962, 0.8533], ["Ca", 0.7738, 0.2028, 0.9313], ["O", 0.8711, 0.3697, 0.9882], ["O", 0.7122, 0.2095, 0.4373], ["O", 0.4427, 0.85, 0.54], ["Ca", 0.9873, 0.4273, 0.4879], ["O", 0.9684, 0.9775, 0.4404], ["Si", 0.8165, 0.762, 0.7755], ["Ca", 0.1049, 0.0623, 0.4837], ["O", 0.8192, 0.0741, 0.5897], ["Ca", 0.8876, 0.5368, 0.5659], ["O", 0.0096, 0.6196, 0.5182], ["O", 0.3411, 0.6507, 0.7495], ["O", 0.5254, 0.0201, 0.4412], ["Ca", 0.6281, 0.7299, 0.6902], ["O", 0.2817, 0.5419, 0.8736], ["O", 0.1955, 0.8962, 0.4982], ["O", 0.7722, 0.696, 0.6455], ["Ca", 0.3608, 0.8871, 0.8198], ["O", 0.1554, 0.7861, 0.8065], ["O", 0.1294, 0.1218, 0.4126], ["Ca", 0.6517, 0.7224, 0.5903], ["O", 0.415, 0.7744, 0.6844], ["O", 0.7806, 0.7491, 0.8223], ["O", 0.7283, 0.2785, 0.7336], ["Ca", 0.0106, 0.0004, 0.9277], ["Ca", 0.748, 0.9955, 0.4523], ["O", 0.8117, 0.3495, 0.8011], ["O", 0.5983, 0.1541, 0.8937], ["O", 0.0406, 0.5982, 0.6034], ["Ca", 0.1957, 0.2538, 0.9249], ["Ca", 0.3375, 0.2071, 0.6206], ["O", 0.6217, 0.5203, 0.7072], ["Si", 0.0978, 0.0582, 0.8409], ["O", 0.8279, 0.8397, 0.5682], ["O", 0.8578, 0.9052, 0.7697], ["O", 0.6287, 0.6312, 0.4112], ["Ca", 0.7435, 0.4779, 0.6517], ["O", 0.2244, 0.1626, 0.5371], ["O", 0.3573, 0.8737, 0.984], ["O", 0.4793, 0.6968, 0.9559], ["O", 0.1945, 0.8175, 0.7142], ["Ca", 0.0345, 0.1956, 0.5744], ["Ca", 0.4952, 0.2508, 0.4503], ["Si", 0.8472, 0.9822, 0.5523], ["O", 0.884, 0.3719, 0.4152], ["O", 0.3001, 0.3665, 0.5737], ["Ca", 0.603, 0.9464, 0.7623], ["Ca", 0.5771, 0.0159, 0.5614], ["O", 0.6908, 0.1281, 0.7905], ["Ca", 0.275, 0.6981, 0.9289], ["O", 0.075, 0.6669, 0.871]]}, "definitions": "The barrier for holes is the channel's valence edge less the insulator's, and that for electrons is the insulator's conduction edge less the channel's. By our own rule, the glass's valence edge passes over one filled level for every 20 anions, which in oxides usually puts it 0.2 to 0.7 eV under the highest, and with nitrogen can put it further. Its conduction edge passes over up to as many empty levels that are spread over fewer than ten atoms.", "run_times": ["r²SCAN and HSE06 on the channel's crystal in our DFT code (8 atoms): 26 s on 16 vCPUs (Intel Xeon).", "melt, quench and vibrations of the glass with PET-MAD, 6 runs (110 atoms): 2,308 to 2,383 s each on 4 vCPUs (AMD EPYC).", "r²SCAN relaxation of the glass in our DFT code, 6 runs (110 atoms): 135 to 1,179 s each on 16 vCPUs (AMD EPYC, Intel Xeon).", "levels of the glass in our DFT code, once with HSE06 and twice with dielectric-dependent PBE0, 6 runs (110 atoms): 240 to 661 s each on 16 vCPUs (AMD EPYC).", "melt and quench of the insulator on the channel with PET-MAD, 10 runs (225 atoms): 544 to 1,402 s each on 16 vCPUs (AMD EPYC, Intel Xeon).", "r²SCAN relaxation of the stack in our DFT code, 10 runs (225 atoms): 125 to 581 s each on 16 vCPUs (AMD EPYC, Intel Xeon)."]}